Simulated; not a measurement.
{"formula": "CoRuF6", "space_group": "R-3", "property": "electric field gradients and quadrupole couplings", "method": {"name": "r²SCAN+U (U = 2.3 eV on Co)", "program": "dft", "known_error": "In our tests on 74 crystals, none a known magnet or with a U, 83 quadrupole couplings lay typically 10% from the measured ones, but small ones can be far off, and in four salts with nearly degenerate d orbitals Fe's Mössbauer splittings were mostly 1.6 to 3 times too large."}, "notes": ["The gradients are for atoms at rest. Vzz is the tensor's principal value of largest size. A coupling is the size of eQVzz/h, for the isotope's tabulated quadrupole moment Q (Stone, IAEA, INDC(NDS)-0833, 2021).", "The remaining notes are on the crystal's structure and ground state.", "r²SCAN+U can choose the wrong magnetic order, or give one to a crystal that really has none."], "caution": "The crystal's structure or ground state is in some doubt; see the notes after the results.", "values": {"sites": {"Co": {"Vzz_1e21_V_per_m2": 9.02, "asymmetry": 0.23, "Vzz_axis": "at 61° to its shortest bond (to F)", "isotope": "59Co", "quadrupole_coupling_size_MHz": 91.6, "highest_NQR_line_MHz": 19.5}, "Ru": {"Vzz_1e21_V_per_m2": 24.1, "asymmetry": 0.06, "isotope": "101Ru", "quadrupole_coupling_size_MHz": 268, "highest_NQR_line_MHz": 80.3}, "F": {"Vzz_1e21_V_per_m2": 15.3, "asymmetry": 0.08}}}, "structure": {"cell": {"a": 5.019, "c": 13.707}, "sites": [["Co", "3a", 0, 0, 0], ["Ru", "3b", 0, 0, 0.5], ["F", "18f", 0.0125, 0.3645, 0.2487]], "relaxed_in": "r²SCAN+U (U = 2.3 eV on Co)", "starting_structure": "a calculated one, made by putting other elements into a structure from the Materials Project or the Crystallography Open Database and relaxing it with the learned potential PET-OMat"}, "ground_state": {"method": "r²SCAN+U", "program": "dft", "energy_above_hull_meV_per_atom": 0, "magnetic_order": "antiferromagnetic"}, "notes_on_the_results": {"notes": ["By Löwdin's projections, Co's d orbitals hold 7.15 electrons, and dxy + dx²−y² − (dxz + dyz)/2 − dz² is +0.34, with z along the axis of Vzz. These counts move charge from anions to cations, so they compare only between sites with like neighbours, and to about 0.03 electron. A positive imbalance makes Vzz more positive, but uneven p orbitals, which aren't counted, often outweigh it.", "The gradients are those of the magnetic state, whose order, uneven filling of the orbitals or slight distortion can give a site a gradient or an asymmetry that the structure's symmetry forbids. Where it makes a site's atoms differ, the largest is given. Vzz runs from +14.2 to +15.3 at F. An NQR line leaves out the hyperfine field of that order, which would split it.", "The remaining notes are on the crystal's structure and ground state.", "In its magnetic order, a distortion strains the crystal by up to 0.5% and shifts atoms by up to 0.03 Å, which is averaged out in the structure that is given.", "The electrons with a U may settle in several states, and this is the lowest that a search found in this cell.", "The crystal has moments on Ru, which has no U, and in our tests on such compounds the gap in r²SCAN+U was typically a third of HSE06's.", "The ground state leaves out spin–orbit coupling, which is strong on Ru, and can change or remove the moments, and with them the order and any gap."]}, "run_times": {"this_property": ["r²SCAN+U single point with electric field gradients (16 atoms, 256 k-points, spin-polarised): 38 s on 16 vCPUs (AMD EPYC).", "r²SCAN+U single point (16 atoms, 256 k-points, spin-polarised): 43 s on 16 vCPUs (AMD EPYC).", "Together these used 22 vCPU-minutes."]}}